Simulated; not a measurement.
{"formula": "NiRhF6", "space_group": "R-3", "property": "effective masses", "method": {"name": "r²SCAN+U without spin–orbit coupling or phonons, as the bare bands' conductivity masses, averaged over each edge's carriers at 300 K", "program": "The DFT code and BoltzTraP2 26.3.1"}, "notes": ["A carrier's mass is the harmonic mean over directions.", "The distance to the next band is the least at one k-point, among the states within 0.1 eV of the edge.", "A density-of-states mass is that of one band with both spins which would hold as many carriers.", "The moments are held in their order, which a real crystal may have lost at 300 K. Another order, even of nearly the same energy, can halve or double a heavy mass.", "These masses can depend strongly on the U, and with the same U two codes differed by a quarter in one of our tests. Real carriers in such a crystal may hop as small polarons, which are left out.", "Coordinates of k are in the reciprocal axes of the conventional cell.", "The remaining notes are on the crystal's structure and ground state.", "r²SCAN+U can choose the wrong magnetic order, or give one to a crystal that really has none."], "caution": "Some of these results are doubtful; see the notes after them.", "structure": {"cell": {"a": 4.933, "c": 13.535}, "sites": [["Ni", "3a", 0, 0, 0], ["Rh", "3b", 0, 0, 0.5], ["F", "18f", 0.01, 0.3584, 0.2495]], "relaxed_in": "r²SCAN+U (U = 2.4 eV on Ni)", "starting_structure": "a calculated one from the Materials Project"}, "values": {"electron_mass_mₑ": 12, "electron_masses_by_direction_mₑ": {"in the ab plane": 15, "along c": 9.2}, "electron_density_of_states_mass_mₑ": 13, "effective_density_of_conduction_states_at_300_K_per_cm3": 1.1e+21, "conduction_bottom_at": "zone-boundary point k = (0.5, 0, 0.5)", "distance_to_the_next_conduction_band_of_its_spin_eV": 2.2, "distance_to_the_conduction_bottom_of_the_other_spin_eV": 2.01, "hole_mass_mₑ": 12, "hole_masses_by_direction_mₑ": {"in the ab plane": 12, "along c": 11}, "hole_density_of_states_mass_mₑ": 18, "effective_density_of_valence_states_at_300_K_per_cm3": 1.9e+21, "valence_top_at": "near k = (0.31, −0.02, 0.96)", "distance_to_the_next_valence_band_of_its_spin_eV": 0.0, "distance_to_the_valence_top_of_the_other_spin_eV": 0.16}, "ground_state": {"method": "r²SCAN+U", "program": "dft", "energy_above_hull_meV_per_atom": 0, "magnetic_order": "ferromagnetic"}, "notes_on_the_results": {"notes": ["HSE06 puts the valence top near k = (0.44, −0.22, 1.33), so the holes' masses may differ from these.", "The gap of these bands, 0.46 eV, is well under HSE06's, 2.12, but HSE06 can overstate the gaps of such compounds, so either may be the nearer.", "The real crystal may be a metal, without these band edges.", "The remaining notes are on the crystal's structure and ground state.", "The crystal has moments on Rh, which has no U, and in our tests on such compounds the gap in r²SCAN+U was typically a third of HSE06's.", "The ground state leaves out spin–orbit coupling, which is strong on Rh, and can change or remove the moments, and with them the order and any gap."], "on_the_method": {"known_error": "We have no test on magnets or on bands as narrow as its electrons' and holes', whose masses depend strongly on the functional and the U, and whose real carriers often hop as small polarons."}}, "run_times": {"this_property": ["r²SCAN+U single point with band energies, 5 runs (8 atoms, 8×8×8 k-mesh, spin-polarised): from 9 s (bands at 42 k-points) to 27 s (bands at 298 k-points) on 16 vCPUs, summing to 84 s.", "r²SCAN+U single point with band energies (8 atoms, 8×8×8 k-mesh, bands at 1 k-point, spin-polarised): 21 s on 4 vCPUs (AMD EPYC).", "BoltzTraP2, band interpolation and Boltzmann transport (8 atoms, 5 bands, 414 irreducible k-points): 9 s on 4 vCPUs (Intel Xeon).", "Together these used 24 vCPU-minutes."]}}